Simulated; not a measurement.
{"formula": "Rb2SOF4", "space_group": "Cmcm", "property": "relaxed structure and formation energy", "method": {"name": "r²SCAN", "program": "dft", "known_error": "On oxides and halides in our tests, it missed measured formation enthalpies by 0.07 eV per atom and volumes by 1% on average. Its competing phases and elements may have used any of our builds. Put on one zero, their energies agreed within 0.13 meV per atom in nine of ten, but about one magnetic run in fifty ended in another state."}, "notes": ["A learned potential took the relaxation's first steps, and DFT finished it. No distortion of lower symmetry was looked for, except any that an order of spins or orbitals brings, so the crystal may be unstable against one.", "The hull is built from a list of measured and predicted phases of these elements, in the same method. Most of those were relaxed by a learned potential and then loosely by DFT, which in a few left the potential's cell as it was.", "A label such as Rb1 counts that element's sites, in the structure's order.", "Our list of phases has no other structure of this formula, so none was compared.", "The gap of a halide in r²SCAN is typically 25 to 35% too narrow, by our tests."], "caution": "Some of these results are doubtful; see the notes after them.", "structure": {"cell": {"a": 6.056, "b": 13.695, "c": 6.732}, "sites": [["Rb", "4c", 0, 0.0405, 0.25], ["Rb", "4c", 0, 0.7359, 0.25], ["S", "4c", 0, 0.376, 0.25], ["O", "4c", 0, 0.2706, 0.25], ["F", "16h", 0.2275, 0.3854, 0.051]], "relaxed_in": "r²SCAN", "before_relaxation": {"source": "a calculated one, made by putting other elements into a structure from the Materials Project or the Crystallography Open Database and relaxing it with the learned potential PET-OMat", "space_group": "Cmcm", "cell": {"a": 6.159, "b": 14.274, "c": 6.834}, "sites": [["Rb", "4c", 0, 0.0416, 0.25], ["Rb", "4c", 0, 0.7373, 0.25], ["S", "4c", 0, 0.3749, 0.25], ["O", "4c", 0, 0.2733, 0.25], ["F", "16h", 0.2261, 0.3856, 0.051]]}}, "values": {"formation_energy_eV_per_atom": -2.257, "energy_above_hull_meV_per_atom": 10, "cohesive_energy_eV_per_atom": 3.61, "band_gap_eV": 5.32, "gap_is_direct": false, "least_direct_gap_eV": 5.4, "density_g_per_cm3": 3.51, "volume_Å3_per_atom": 17.45, "magnetic_order": "none", "dimensions_of_bonding": 3, "is_polar": false, "nearest_neighbours_Å": {"S–O": 1.44, "S–F": 1.93, "Rb–F": 2.8}, "neighbours": {"Rb1": "8 F (4 at 2.80 and 4 at 3.01 Å) and 1 O at 3.15 Å", "Rb2": "8 F (4 at 2.95 and 4 at 2.96 Å) and 4 O (2 at 3.06 and 2 at 3.37 Å) [distorted RbF₈O₄ cuboctahedron]", "S": "1 O at 1.44 Å and 4 F at 1.93 Å", "O": "1 S at 1.44 Å and 5 Rb (2 at 3.06, 1 at 3.15 and 2 at 3.37 Å)", "F": "1 S at 1.93 Å and 4 Rb at 2.80 to 3.01 Å"}, "shortest_distances_of_other_pairs_Å": {"Rb–Rb": 3.54, "Rb–S": 3.58}, "lowest_mixture_of_other_formulas": [{"formula": "RbSF5", "space_group": "Pnma", "share_of_atoms": 0.438, "formation_energy_eV_per_atom": -2.135, "structure_is_from": "the Materials Project"}, {"formula": "RbF", "space_group": "Fm-3m", "share_of_atoms": 0.292, "formation_energy_eV_per_atom": -2.87, "structure_is_from": "the Materials Project"}, {"formula": "RbSO3F", "space_group": "Pnma", "share_of_atoms": 0.25, "formation_energy_eV_per_atom": -1.982, "structure_is_from": "the Materials Project"}, {"formula": "S", "share_of_atoms": 0.021}], "energy_above_that_mixture_meV_per_atom": 10}, "notes_on_the_results": {"notes": ["In a separate calculation of its elastic constants at 0 K, a strain lowered the structure's energy, so it came out mechanically unstable. These values are for it undistorted.", "The formation energy is relative to bcc Rb, orthorhombic S₈, O₂ molecules and F₂ molecules.", "No moments survive from a start with parallel spins.", "The band gap is indirect, from a point near k = (0.41, 0.04, 0) to a point near k = (0, 0, 0.2). The least direct gap lies at a point near k = (0, 0, 0.18). Here k is in the reciprocal axes of the conventional cell."]}, "run_times": {"relaxation_and_ground_state": ["The learned potential PET-MAD, first guess at the structure, which DFT may not use (16 atoms): 12 s on 4 vCPUs (AMD EPYC).", "r²SCAN single point, 2 runs (16 atoms): 15 s (36 k-points, spin-polarised) and 20 s (144 k-points) on 4 vCPUs (Intel Xeon).", "r²SCAN relaxation (16 atoms, 36 k-points, 6 steps): 18 s on 4 vCPUs (Intel Xeon).", "r²SCAN single point with band energies (16 atoms, 36 k-points, bands at 65 k-points): 7 s on 16 vCPUs (AMD EPYC).", "r²SCAN single point with band energies (16 atoms, 36 k-points, bands at 21 k-points): 7 s on 4 vCPUs (AMD EPYC).", "Together these used 6.7 vCPU-minutes."]}}